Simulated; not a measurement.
{"formula": "La2ScPt3Ga4", "space_group": "P-4m2", "property": "optical response and colour of a metal", "method": {"name": "r²SCAN", "program": "dft", "known_error": "In our tests on 21 metals, its reflectance near 633 nm missed the measured one by 4 percentage points in the median, but by 19 to 28 in copper, TiN and AuAl₂, and in an earlier test by 38 in VN."}, "notes": ["The spectrum is that of independent particles, without local fields or spin–orbit coupling. The free electrons' damping isn't calculated, but taken as 0.1 eV. The transitions between bands are smeared by 0.1 eV, and their lifetimes, which would smooth peaks and dips, are left out.", "A reflectance is a flat surface's at normal incidence, and the colour is that of its mirror reflection in daylight. They and ε are means over polarisations. The film is free-standing and has that mean ε, and the sunlight is AM1.5G. The sphere is far smaller than the wavelength, and a value for a range is a mean over photon energy.", "r²SCAN misplaces the f levels of La, so the transitions from or to them are unreliable.", "The lowest plasmon is taken as the first energy at which ε₁ rises through zero with an ε₂ under 2, or under 5 if that zero is sharp. The strongest peak of energy loss can lie far higher. Over 8 eV ε₁ often grazes zero, so the plasmon can be many eV wide, and another zero could have counted. Its energy hasn't been tested against measurement."], "structure": {"cell": {"a": 4.267, "c": 11.187}, "sites": [["La", "2g", 0, 0.5, 0.2638], ["Sc", "1a", 0, 0, 0], ["Pt", "1b", 0.5, 0.5, 0], ["Pt", "2g", 0, 0.5, 0.6251], ["Ga", "1c", 0.5, 0.5, 0.5], ["Ga", "1d", 0, 0, 0.5], ["Ga", "2g", 0, 0.5, 0.8479]], "relaxed_in": "r²SCAN", "starting_structure": "a calculated one from the Alexandria database"}, "values": {"unscreened_plasma_energy_of_free_electrons_eV": 3.97, "least_unscreened_plasma_energy_over_polarisations_eV": 2.05, "polarisation_of_plasmon_and_onset": "across c", "lowest_plasmon_eV": 13.71, "interband_onset_eV": null, "reflectance_percent": {"450 nm": 47, "550 nm": 51, "633 nm": 59, "650 nm": 58}, "permittivity_at_633_nm": {"ε1": -5.5, "ε2": 19}, "interband_ε2": {"0.5 eV": 57, "0.75 eV": 48, "1 eV": 39, "1.25 eV": 23, "1.5 eV": 19, "2 eV": 17, "3 eV": 9.7, "5 eV": 7.7}, "plasmonic_quality_−ε1/ε2_at_633_nm": 0.3, "colour_CIELAB": {"L*": 78, "a*": 2, "b*": 6, "C*": 6}, "sunlight_absorbed_by_an_opaque_piece_percent": 41, "daylight_through_a_10_nm_film_percent": 30, "width_of_hyperbolic_range_eV": 0.0, "absorption_of_a_small_sphere_in_water_um2_per_um3": {"400 to 700 nm": 21, "700 to 1350 nm": 6.2}, "mean_interband_ε2_from_800_to_2500_nm": 36}, "ground_state": {"method": "r²SCAN", "program": "dft", "energy_above_hull_meV_per_atom": 98, "magnetic_order": "none"}, "notes_on_the_results": {"notes": ["The free electrons' plasma energy is 3.97 eV (4.6 across c and 2.1 along c). The plasmon is given for light polarised across c, where the crystal conducts best. That polarisation's ε₁ first rises through zero at 1.75 eV, but with an ε₂ of 18 that is too damped to count as a plasmon. The lowest zero that is sharp, or has little loss, is the plasmon at 13.71 eV.", "For light polarised across c, the ε₂ of the transitions between bands is already over 1 at 0.3 eV, the lowest energy that is looked at, so no onset is given. A clear window, in which it stays under 1 just above the plasmon, is looked for only where the plasmon lies under 5 eV.", "At 633 nm, depending on the polarisation, it reflects 57% across c and 63% along c, a contrast of 6 points.", "The absorption of a small sphere of it in water has no strong, clear peak between 0.5 and 5 eV, but rises to 58 μm² per μm³ by 5 eV. The sphere's plasmon needs ε₁ near −3.5 and a small ε₂.", "From 2.97 eV to 3.80 eV, ε₁ is negative for one polarisation and positive for another, and that is the widest of several such stretches. But to count as hyperbolic it has to be larger in size than ε₂ in both, and no such range is 0.05 eV wide. Within that stretch it comes nearest at 3.20 eV, where ε is −1.5 + 9.5i across c and 1.3 + 9.5i along c."]}, "run_times": {"this_property": ["r²SCAN single point with independent-particle optics (10 atoms, 294 k-points, 147-point k-mesh for the optics, 176 bands, k·p interpolation between the k-points): 90 s on 4 vCPUs (AMD EPYC)."]}}